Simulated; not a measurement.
{"material": "amorphous SiO₂/largely crystalline HfO₂ with an oxide layer of 75% Eu and 25% Pr", "family": "dipole layers between amorphous silica and largely crystalline hafnia", "design": {"dopant": "Eu", "codopant": "Pr", "share": 25}, "added_cations_1e14_per_cm2": {"Eu": 5.44, "Pr": 1.81}, "method": "Learned potentials made this structure. NEP89 quenched the two films, and PET-MAD relaxed them, and then, with every mass set to 25 u, melted the middle of the stack at 5000 K, held it at 3200 K for 4.5 ps, cooled it to 1400 K in 9 ps and then to 100 K, and relaxed it. r²SCAN in VASP at 420 eV (PAW, Γ point, dipole correction) then relaxed it for up to 12 steps, towards 0.12 eV/Å. Atoms tagged 0 stayed where the potentials put them, and those tagged 2 moved as one body. A threshold shift is the vacuum step of a blank, which is the same stack with a layer of HfO₂, less this stack's. The learned potential is poor for open 4f shells, so it melted Y in place of Eu, and only the DFT relaxation tells the two apart. There Eu is trivalent, with its 4f electrons held in the core, so their levels are left out of the gap. The learned potential is poor for open 4f shells, so it melted La in place of Pr, and only the DFT relaxation tells the two apart. There Pr is trivalent, with its 4f electrons held in the core, so their levels are left out of the gap. Our DFT code has no PAW file of Eu, Gd or Yb with 4f in the core, so VASP calculated these cells. The undoped ones are our DFT code's.", "check_against_measurements": "This method missed its check: for six elements, differences between mean shifts were 0.32 V off, where 0.25 was allowed and predicting no change gives 0.44. That supports a large change's direction, and not its size. The other quantities are unchecked. No measured shift was compared for Eu. No measured shift was compared for Pr.", "limits": "There is no silicon channel, gate metal or fixed charge, and the layer was put at the interface by hand. The potentials have no explicit long-range electrostatics. PET-MAD's energies favour large dipoles more than r²SCAN's do, so it probably exaggerates differences between layers. The slab's free faces can set its gap. The melt's height is fixed by an assumed volume for each oxide, which the added thickness mostly repeats.", "note": "This is one small glass. Its step scatters from glass to glass by 0.6 to 1.2 V, depending on the layer, so only the mean of many is a prediction. A state's shares are of its weight inside VASP's PAW spheres, and another division would give other shares.", "caution": "Some of these results are doubtful; see the notes after them.", "zero_of_the_shifts": "The blank only adds HfO₂ to HfO₂, which should shift nothing, yet its vacuum step lies 0.26 ± 0.05 V from that of the stack with no layer, for an unknown cause. So the zero of these shifts is unsure by about that much, and those from the blank were mostly more negative than the measured ones.", "threshold_shift_of_all_cells_V": {"mean": -0.383, "standard_error": 0.066, "cells": 128, "mean_from_the_stack_with_no_layer": -0.118}, "r2SCAN": {"vacuum_step_hafnia_less_silica_eV": -1.597, "slab_gap_eV": 3.486, "highest_filled_state_shares": {"O": 0.8, "Si": 0.0, "Hf": 0.01, "Pr": 0.0, "Eu": 0.18}, "lowest_empty_state_shares": {"O": 0.13, "Si": 0.0, "Hf": 0.86, "Pr": 0.0, "Eu": 0.0}, "threshold_shift_V": -0.33, "largest_force_left_eV_per_angstrom": 0.113, "dopants": {"Eu": {"effective_coordination_number": 5.32, "oxygen_bond_angstrom": 2.288, "share_of_its_oxygens_on_Si": 0.43, "share_of_its_oxygens_on_Hf": 0.48}, "Pr": {"effective_coordination_number": 5.1, "oxygen_bond_angstrom": 2.399, "share_of_its_oxygens_on_Si": 0.45, "share_of_its_oxygens_on_Hf": 0.45}}, "Si_O_Si_bridges": 43, "oxygens_on_one_Si": 10, "O_O_bonds": 0}, "structure_from_the_learned_potentials": {"cell_angstrom": [10.5, 10.5, 29.0], "elements": "O O O O Si O O Si Si Si O O Si O O O O Si Si O O O O O Si Si O Si O O O O O Si Si Si O Si Si Si Si O O O O O O Si O O O O O O O O O O Si Si Si O O Si O O Si O O O Si O O O O O Hf O O Hf O O O O Hf O O O O O O O Hf O Hf O Hf O O Hf O O Hf Hf Hf Hf O Hf Hf O O Hf O O Hf O O O O O O Hf Hf O Hf O O O O O Hf Hf Hf O O Hf O Hf O O Hf O O O O Pr Eu O O Eu O Eu Eu Eu O O O O Eu O O O Pr O", "tags": "10110100000110001001000101100101011111111000110110010101111011101001000121111222212212211111221112221112111221121212212121112112121222221221122211111111111111111111", "positions_angstrom": [[2.5, 6.994, 9.943], [8.428, 9.501, 7.216], [1.187, 2.538, 9.442], [1.508, 6.369, 12.558], [6.46, 1.243, 5.74], [1.374, 7.575, 16.646], [7.334, 5.438, 5.457], [0.918, 10.482, 6.254], [5.293, 10.36, 7.985], [8.407, 6.592, 5.915], [3.147, 2.494, 5.823], [9.804, 5.33, 13.061], [6.32, 8.32, 10.773], [2.041, 4.934, 5.793], [6.105, 4.55, 7.706], [6.341, 0.931, 7.332], [5.306, 0.142, 9.563], [0.314, 2.493, 8.067], [7.405, 8.448, 7.912], [2.215, 9.555, 9.781], [0.814, 1.424, 6.976], [8.409, 8.034, 5.085], [5.873, 8.886, 7.523], [4.822, 5.176, 9.965], [0.693, 5.272, 6.661], [7.557, 8.939, 13.434], [5.576, 1.638, 11.818], [3.574, 0.929, 5.868], [9.287, 2.164, 8.46], [5.306, 2.706, 9.379], [3.861, 0.274, 7.344], [7.827, 10.367, 14.254], [2.281, 0.068, 5.356], [0.717, 9.448, 9.078], [2.988, 6.973, 12.884], [0.49, 5.241, 11.971], [6.345, 4.436, 12.169], [0.99, 6.653, 9.422], [9.105, 1.304, 9.818], [7.323, 0.39, 15.799], [3.138, 8.399, 10.486], [7.872, 6.982, 7.407], [10.147, 10.115, 5.305], [5.003, 0.852, 5.07], [6.886, 9.313, 11.94], [0.113, 8.01, 9.484], [0.218, 3.897, 7.326], [5.874, 1.487, 10.278], [1.742, 1.221, 11.741], [9.927, 5.966, 5.89], [1.153, 6.205, 7.888], [6.444, 6.793, 11.386], [7.592, 0.254, 5.079], [3.002, 8.419, 12.113], [3.555, 4.084, 7.834], [7.54, 1.27, 10.199], [4.138, 5.97, 12.363], [8.872, 8.007, 13.268], [0.911, 2.37, 11.068], [6.264, 4.364, 6.075], [5.393, 5.49, 11.442], [10.079, 10.5, 9.595], [0.213, 5.622, 10.403], [4.898, 4.13, 8.747], [9.745, 2.072, 11.131], [6.743, 2.852, 5.625], [3.355, 4.049, 6.208], [1.141, 3.766, 11.882], [0.94, 9.397, 7.458], [4.732, 4.597, 5.519], [8.635, 9.6, 5.607], [7.36, 8.469, 9.531], [4.479, 9.546, 22.115], [10.419, 9.465, 18.276], [8.777, 6.352, 18.958], [5.76, 0.6, 19.528], [9.669, 4.322, 18.679], [7.248, 0.799, 23.874], [1.95, 9.544, 21.909], [0.708, 2.546, 23.497], [7.248, 7.802, 23.886], [6.339, 9.843, 16.542], [7.248, 4.295, 23.881], [4.804, 4.3, 23.923], [1.854, 9.544, 19.639], [4.804, 7.794, 23.926], [4.483, 2.548, 22.11], [6.098, 5.628, 17.955], [3.172, 0.672, 20.344], [8.248, 4.09, 20.142], [3.152, 4.267, 20.3], [3.576, 8.254, 20.248], [5.953, 2.546, 23.503], [9.726, 9.545, 22.118], [1.801, 2.423, 19.78], [9.108, 7.369, 16.195], [6.731, 2.398, 19.862], [4.806, 0.798, 23.926], [7.199, 6.055, 21.925], [5.951, 9.546, 23.507], [0.634, 4.16, 20.17], [5.739, 4.227, 20.151], [10.192, 7.492, 17.844], [0.703, 6.046, 23.499], [9.655, 0.79, 18.481], [1.769, 5.811, 19.761], [8.549, 0.754, 16.795], [3.365, 7.796, 22.394], [5.947, 6.047, 23.507], [5.978, 2.805, 18.035], [4.176, 7.647, 16.516], [8.612, 7.798, 22.408], [0.972, 7.669, 19.742], [7.198, 9.548, 21.921], [6.967, 5.879, 19.705], [4.482, 6.048, 22.107], [10.06, 4.3, 23.928], [2.807, 9.826, 17.87], [2.001, 7.799, 23.873], [0.566, 5.606, 18.077], [9.728, 6.05, 22.113], [2.914, 5.898, 16.217], [5.309, 9.312, 20.193], [3.138, 5.861, 18.291], [3.368, 4.297, 22.391], [6.489, 8.042, 14.195], [8.399, 1.169, 19.994], [1.954, 2.549, 21.909], [6.486, 7.864, 19.733], [2.001, 4.293, 23.866], [4.406, 4.275, 18.53], [3.37, 0.796, 22.392], [8.616, 4.298, 22.406], [10.061, 0.798, 23.926], [9.73, 2.55, 22.114], [0.706, 9.544, 23.498], [0.69, 0.702, 19.948], [8.618, 0.798, 22.403], [2.001, 0.794, 23.862], [8.758, 3.966, 16.969], [2.728, 8.962, 15.977], [1.952, 6.053, 21.913], [10.059, 7.794, 23.93], [7.203, 2.552, 21.92], [4.751, 8.35, 10.266], [7.453, 2.14, 12.957], [6.342, 7.514, 16.358], [1.242, 5.256, 15.313], [6.465, 5.753, 15.198], [7.575, 5.927, 13.43], [0.186, 2.51, 18.257], [1.693, 0.698, 13.828], [10.1, 3.806, 15.13], [6.691, 3.917, 16.16], [2.967, 7.199, 14.461], [3.322, 0.286, 15.322], [3.154, 2.632, 18.315], [1.184, 9.252, 14.585], [0.176, 7.331, 14.568], [8.034, 3.813, 14.288], [6.467, 1.729, 15.379], [0.189, 1.976, 14.432], [4.501, 1.036, 17.175], [4.198, 4.367, 16.413]]}, "structure_after_r2SCAN": {"cell_angstrom": [10.5, 10.5, 29.0], "elements": "O O O O Si O O Si Si Si O O Si O O O O Si Si O O O O O Si Si O Si O O O O O Si Si Si O Si Si Si Si O O O O O O Si O O O O O O O O O O Si Si Si O O Si O O Si O O O Si O O O O O Hf O O Hf O O O O Hf O O O O O O O Hf O Hf O Hf O O Hf O O Hf Hf Hf Hf O Hf Hf O O Hf O O Hf O O O O O O Hf Hf O Hf O O O O O Hf Hf Hf O O Hf O Hf O O Hf O O O O Pr Eu O O Eu O Eu Eu Eu O O O O Eu O O O Pr O", "tags": "10110100000110001001000101100101011111111000110110010101111011101001000121111222212212211111221112221112111221121212212121112112121222221221122211111111111111111111", "positions_angstrom": [[2.495, 6.966, 9.966], [8.428, 9.501, 7.216], [1.193, 2.503, 9.429], [1.533, 6.264, 12.539], [6.46, 1.243, 5.74], [1.339, 7.302, 16.673], [7.334, 5.438, 5.457], [0.918, 10.482, 6.254], [5.293, 10.36, 7.985], [8.407, 6.592, 5.915], [3.147, 2.494, 5.823], [9.866, 5.13, 13.042], [6.323, 8.27, 10.77], [2.041, 4.934, 5.793], [6.105, 4.55, 7.706], [6.341, 0.931, 7.332], [5.307, 0.144, 9.558], [0.314, 2.493, 8.067], [7.405, 8.448, 7.912], [2.208, 9.51, 9.783], [0.814, 1.424, 6.976], [8.409, 8.034, 5.085], [5.873, 8.886, 7.523], [4.768, 5.212, 9.915], [0.693, 5.272, 6.661], [7.57, 8.704, 13.427], [5.541, 1.535, 11.837], [3.574, 0.929, 5.868], [9.287, 2.164, 8.46], [5.306, 2.719, 9.412], [3.861, 0.274, 7.344], [7.877, 10.102, 14.286], [2.281, 0.068, 5.356], [0.708, 9.415, 9.079], [2.996, 6.89, 12.883], [0.546, 5.114, 11.945], [6.302, 4.326, 12.035], [0.992, 6.616, 9.432], [9.102, 1.284, 9.808], [7.322, 0.111, 15.808], [3.133, 8.371, 10.505], [7.872, 6.982, 7.407], [10.147, 10.115, 5.305], [5.003, 0.852, 5.07], [6.899, 9.22, 11.978], [0.105, 7.972, 9.488], [0.218, 3.897, 7.326], [5.86, 1.483, 10.293], [1.774, 1.08, 11.651], [9.927, 5.966, 5.89], [1.153, 6.205, 7.888], [6.449, 6.729, 11.324], [7.592, 0.254, 5.079], [2.983, 8.364, 12.146], [3.555, 4.084, 7.834], [7.541, 1.262, 10.237], [4.16, 5.93, 12.34], [8.887, 7.804, 13.198], [0.951, 2.267, 11.049], [6.264, 4.364, 6.075], [5.382, 5.444, 11.384], [10.058, 10.465, 9.574], [0.24, 5.544, 10.394], [4.898, 4.13, 8.747], [9.776, 2.004, 11.134], [6.743, 2.852, 5.625], [3.355, 4.049, 6.208], [1.231, 3.656, 11.857], [0.94, 9.397, 7.458], [4.732, 4.597, 5.519], [8.635, 9.6, 5.607], [7.358, 8.472, 9.532], [4.373, 9.179, 22.056], [10.39, 9.172, 18.256], [8.676, 6.068, 18.95], [5.696, 0.269, 19.513], [9.594, 4.038, 18.657], [7.142, 0.432, 23.816], [1.844, 9.177, 21.85], [0.602, 2.179, 23.438], [7.142, 7.435, 23.828], [6.361, 9.571, 16.588], [7.141, 3.928, 23.822], [4.698, 3.933, 23.865], [1.757, 9.206, 19.618], [4.698, 7.427, 23.867], [4.377, 2.181, 22.051], [6.04, 5.262, 17.928], [3.144, 0.241, 20.312], [8.158, 3.757, 20.092], [3.061, 3.924, 20.252], [3.406, 7.836, 20.239], [5.847, 2.18, 23.445], [9.62, 9.178, 22.059], [1.714, 2.143, 19.73], [9.032, 7.123, 16.216], [6.661, 2.053, 19.823], [4.7, 0.432, 23.867], [7.093, 5.688, 21.867], [5.845, 9.179, 23.448], [0.561, 3.868, 20.13], [5.65, 3.879, 20.115], [10.14, 7.193, 17.846], [0.596, 5.68, 23.441], [9.628, 0.493, 18.477], [1.706, 5.509, 19.716], [8.542, 0.53, 16.787], [3.259, 7.429, 22.336], [5.841, 5.68, 23.448], [5.919, 2.465, 18.007], [4.17, 7.332, 16.555], [8.506, 7.431, 22.349], [0.85, 7.339, 19.723], [7.091, 9.181, 21.863], [6.867, 5.544, 19.674], [4.376, 5.681, 22.048], [9.954, 3.933, 23.869], [2.879, 9.478, 17.93], [1.895, 7.432, 23.814], [0.481, 5.32, 18.06], [9.622, 5.683, 22.055], [2.952, 5.621, 16.191], [5.086, 8.983, 20.097], [3.067, 5.497, 18.248], [3.262, 3.93, 22.333], [6.505, 7.809, 14.186], [8.336, 0.831, 19.947], [1.848, 2.182, 21.85], [6.247, 7.496, 19.717], [1.895, 3.926, 23.807], [4.336, 3.923, 18.492], [3.264, 0.43, 22.333], [8.51, 3.932, 22.348], [9.955, 0.431, 23.868], [9.624, 2.183, 22.055], [0.6, 9.177, 23.44], [0.656, 0.402, 19.913], [8.512, 0.431, 22.345], [1.895, 0.427, 23.804], [8.755, 3.7, 16.924], [2.732, 8.657, 16.009], [1.846, 5.686, 21.854], [9.953, 7.428, 23.872], [7.097, 2.185, 21.861], [4.748, 8.352, 10.3], [7.468, 1.731, 12.966], [6.4, 7.209, 16.392], [1.304, 5.018, 15.267], [6.425, 5.469, 15.123], [7.594, 5.657, 13.338], [0.126, 2.224, 18.259], [1.862, 0.421, 13.752], [10.154, 3.522, 15.069], [6.663, 3.599, 16.096], [2.993, 7.018, 14.475], [3.41, -0.063, 15.36], [3.107, 2.271, 18.305], [1.23, 9.014, 14.614], [0.161, 7.104, 14.566], [8.048, 3.493, 14.175], [6.427, 1.396, 15.321], [0.294, 1.659, 14.406], [4.51, 0.694, 17.211], [4.15, 4.042, 16.389]]}, "notes_on_the_results": {"known_limit": "Where our DFT code holds a lanthanide's 4f shell in the core, it uses pslibrary's PAW files with an added f projector. That projector was set by agreement with VASP, so a repeat in VASP isn't wholly independent. "}, "run_times": ["melt and quench of 2 cells with the learned potential PET-MAD, 64 runs (164 atoms): 2,054 to 5,279 s each on 4 vCPUs (AMD EPYC, Intel Xeon).", "r²SCAN relaxation in VASP, 128 runs (164 atoms): 1,186 to 5,922 s each on 16 vCPUs (AMD EPYC, Intel Xeon).", "HSE06 single point in VASP, 4 runs (164 atoms): 1,214 to 2,394 s each on 16 vCPUs (AMD EPYC)."]}